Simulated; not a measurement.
{"formula": "Ti4SnSe8", "space_group": "R-3m", "property": "Bader charges", "method": {"name": "r²SCAN, with Bader's analysis of the density", "program": "our DFT code", "known_error": "In our tests on over 100 crystals, our DFT code's and VASP's mean charges of an element differed by 0.01 e in the median, and by about 0.3 e at most, in perchlorates, where our DFT code's match a calculation with all the electrons."}, "notes": ["A Bader charge is not an oxidation state: in a salt it's usually smaller, and in an alloy it also counts how the atoms share the space.", "Our own script averages the atoms' charges, and gives any maximum of the density on a bond between two like atoms of a non-metal or metalloid to those atoms.", "Electrons between the atoms, as in an electride, count as an atom's unless the density has a maximum there.", "The values leave out spin–orbit coupling.", "The remaining notes are on the crystal's structure and ground state.", "Without a U, r²SCAN can turn an insulating sulfide or selenide with moments into a metal, as r²SCAN did GaV₄S₈ in our tests, though most such metals had no gap in HSE06 either.", "r²SCAN can give a metal moments that are too large, or that the real one lacks, and can choose the wrong order."], "caution": "The crystal's structure or ground state is in some doubt; see the notes after the results.", "values": {"mean_charges_e": {"Ti": 1.67, "Sn": 1.15, "Se": -0.98}, "mean_basin_volumes_Å3": {"Ti": 10.0, "Sn": 22.6, "Se": 31.7}}, "structure": {"cell": {"a": 7.232, "c": 21.107}, "sites": [["Ti", "3a", 0, 0, 0], ["Ti", "9e", 0.5, 0, 0], ["Sn", "3b", 0, 0, 0.5], ["Se", "6c", 0, 0, 0.2625], ["Se", "18h", 0.1655, 0.8345, 0.0724]], "relaxed_in": "r²SCAN", "starting_structure": "a calculated one from the Alexandria database"}, "ground_state": {"method": "r²SCAN", "program": "our DFT code", "energy_above_hull_meV_per_atom": 29, "magnetic_order": "ferromagnetic", "kind_of_order_is_decided_in_this_method": false}, "notes_on_the_results": {"notes": ["The remaining notes are on the crystal's structure and ground state.", "The magnetic order is undecided, since the lowest states are too close to rank with confidence."]}, "run_times": {"this_property": ["Our DFT code, r²SCAN single point with Bader charges (13 atoms, 400 k-points, spin-polarised): 51 s on 16 vCPUs (AMD EPYC)."]}}